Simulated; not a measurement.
{"formula": "KCuP2O6", "space_group": "C2/c", "property": "orbital make-up of the electronic states", "method": {"name": "r²SCAN, with Löwdin's projections of the states", "program": "our DFT code", "known_error": "In our tests on 61 crystals, our DFT code and VASP agreed within 0.05 eV on a centre and 1 point on a share nine times in ten, but another choice of orbitals often changes a share by 10 to 60% of itself, and typically moves a centre by 0.1 eV, or by 0.3 for an early metal's d and 0.7 for a metal's p."}, "notes": ["Our DFT code projects the states on free atoms' orbitals, made orthogonal by Löwdin's method, and our own script averages over energy, so counts and shares are approximate.", "A shell's centre is the mean energy of the middle 80% of its filled states, over all its element's atoms, and its marks are the means around their 10% and 90% points. Its count includes its share of the bonds, so a formally empty shell has one too.", "Energies are from the valence-band top, and states are counted down to −12 eV, or −17 for K 3p. A shell may have gaps between its marks, so its centre is a mean and needn't be a level. Weight in a distant band can pull a mark far out, and the centre too.", "The shares of the highest filled and the lowest empty state are means over any states that are degenerate with them. Those within 0.3 eV can differ, since a flatter band nearby can outweigh that state.", "The remaining notes are on the crystal's structure and ground state.", "r²SCAN binds monovalent Cu in oxides too weakly against divalent Cu and the metal, by about 0.1 eV for each Cu atom in our test against measurement. So it makes Cu₂O unstable against CuO and Cu, though the real one is stable.", "r²SCAN puts Cu's and Ag's filled d levels too high, so such a compound's gap is typically 0.8 to 1.5 eV too narrow, and can close."], "caution": "Some of these results are doubtful; see the notes after them.", "structure": {"cell": {"a": 10.545, "b": 11.883, "c": 4.656, "beta": 99.09}, "sites": [["K", "4e", 0, 0.1222, 0.25], ["Cu", "4e", 0, 0.6755, 0.25], ["P", "8f", 0.2106, 0.4253, 0.1751], ["O", "8f", 0.1248, 0.3271, 0.0761], ["O", "8f", 0.1486, 0.0882, 0.7876], ["O", "8f", 0.1647, 0.4673, 0.4703]], "relaxed_in": "r²SCAN", "starting_structure": "a calculated one from the Alexandria database"}, "values": {"filled_shells": {"K 3p": {"electrons_per_atom": 6.0, "centre_eV": -12.68, "lower_mark_eV": -12.8, "upper_mark_eV": -12.6}, "Cu 3d": {"electrons_per_atom": 9.7, "centre_eV": -0.35, "lower_mark_eV": -1.6, "upper_mark_eV": -0.1}, "P 3p": {"electrons_per_atom": 1.0, "centre_eV": -7.19, "lower_mark_eV": -10.7, "upper_mark_eV": -3.7}, "O 2p": {"electrons_per_atom": 4.9, "centre_eV": -4.93, "lower_mark_eV": -8.3, "upper_mark_eV": -2.8}}, "shares_within_0.3_eV_of_the_valence_band_top_percent": {"Cu 3d": 82, "O 2p": 9, "P 3p": 1, "the rest": 8}, "shares_within_0.3_eV_of_the_conduction_band_bottom_percent": {"Cu 3d": 11, "O 2p": 5, "P 3p": 1, "the rest": 83}, "shares_of_the_highest_filled_state_percent": {"Cu 3d": 74, "O 2p": 9, "P 3p": 1, "the rest": 17}, "shares_of_the_lowest_empty_state_percent": {"Cu 3d": 12, "O 2p": 4, "P 3p": 1, "the rest": 83}}, "ground_state": {"method": "r²SCAN", "program": "our DFT code", "energy_above_hull_meV_per_atom": 62, "magnetic_order": "none"}, "notes_on_the_results": {"notes": ["What a shell has below the lowest energy that is counted, as in the 2s bands of N, O and F, is left out, so its count can be short. That limit may run through a band here, so the marks and centres of P 3p may depend on it.", "The highest energy at which K 3p holds most of the states is −12.52 eV, with no empty range between that and the next filled states.", "The rest of the states lies in shells that aren't named, such as most elements' outer s, or in no orbital, as between the atoms. At the conduction-band bottom it is so large that the named shells are a poor description. Most metals' empty p shells aren't projected on, so their neighbours' counts and shares take in part of that weight."]}, "run_times": {"this_property": ["Our DFT code, r²SCAN single point with density of states (20 atoms, 96 k-points, 588-point k-mesh for the density of states): 52 s on 16 vCPUs (Intel Xeon)."]}}